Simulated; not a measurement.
{"formula": "Ti2Pd2InBi", "space_group": "I-42d", "property": "spin–orbit splittings at the band edges", "method": {"name": "r²SCAN with spin–orbit coupling", "program": "dft", "known_error": "In our tests on 11 semiconductors with no atom heavier than tellurium, r²SCAN's split-off energies were typically 5% under the measured ones (in Carrier and Wei, arXiv:cond-mat/0403409), while its gaps are usually too narrow, and its spin splittings have had only one test against measurement (Sakano et al., arXiv:1205.3005)."}, "notes": ["The bands, and so the gap, were made self-consistent with spin–orbit coupling, with no atom moved.", "Coordinates of k are in the reciprocal axes of the conventional cell.", "The remaining notes are on the crystal's structure and ground state.", "Without spin–orbit coupling, the gap in r²SCAN of a compound of Pb, Bi or Po can be far wider than the real one, as it is in PbTe and Bi₂Te₃."], "values": {"r²SCAN_gap_without_the_coupling_eV": 0.48, "r²SCAN_gap_with_the_coupling_eV": 0.46, "valence_top_at": "Γ", "conduction_bottom_at": "near k = (0.03, 0, 0.01)", "valence_spin_splitting_meV": 0, "valence_spin_splitting_coefficient_α_eV_Å": "under 0.05", "conduction_spin_splitting_meV": 20, "conduction_spin_splitting_coefficient_α_eV_Å": 0.32}, "structure": {"cell": {"a": 6.236, "c": 12.52}, "sites": [["Ti", "8c", 0, 0, 0.2439], ["Pd", "8d", 0.2456, 0.25, 0.125], ["In", "4a", 0, 0, 0], ["Bi", "4b", 0, 0, 0.5]], "relaxed_in": "r²SCAN", "starting_structure": "a calculated one from the Open Quantum Materials Database"}, "ground_state": {"method": "r²SCAN", "program": "dft", "energy_above_hull_meV_per_atom": 31, "magnetic_order": "none"}, "notes_on_the_results": {"notes": ["Without the coupling, the valence edge at Γ has three levels within 12 meV. With it, the second pair of levels there lies 8.2 meV lower than the first, and the third 98 meV lower. The closest fit to one threefold level has a split-off energy of 93 meV. That doesn't count as a value, since without the coupling another level lies 535 meV lower, and the coupling here may be strong enough to mingle the two.", "Without the coupling, the conduction edge isn't a threefold level that lies clear of the other bands, so it gets no split-off energy.", "Spins at the valence edge: the band's two branches lie within 1 meV of each other. Near Γ they have no splitting that is linear in k, or one with a coefficient under 0.05 eV Å.", "Spins at the conduction edge: the band's two branches lie 20 meV apart. The edge lies 0.032 Å⁻¹ from Γ, where time reversal makes them meet, and 5.1 meV lower than the band there. Near Γ they part by 2αk, with a linear coefficient α of 0.32 eV Å across [0 0 1] and next to nothing along it. The spins turn the opposite way to k as k goes round the point, in Dresselhaus's pattern. Their component along any one axis makes up at most 50% of their squared length, with each direction of k weighted by its splitting squared. Rashba's pattern makes up 0% of the spins' squared length, with the same weights."]}, "run_times": {"this_property": ["r²SCAN+SOC single point with band energies (12 atoms, 75 k-points, with a search for the band edges over many further k-points): 48 s on 16 vCPUs (AMD EPYC)."]}}